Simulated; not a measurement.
{"formula": "CsCu3O2", "space_group": "P-3m1", "property": "lattice thermal conductivity", "of": {"temperature_K": 300}, "method": {"name": "the phonons' Boltzmann equation with three-phonon, four-phonon and isotope scattering, and wave-like tunnelling between branches, on forces from r²SCAN", "program": "The DFT code, phono3py 4.13 and FourPhonon 1.3, with our own scripts for the force constants", "known_error": "In our test of r²SCAN near 300 K on 44 crystals that are bonded in three dimensions, it lay typically 13% above single crystals' measured values and 50% above polycrystals', and one in ten was off by a factor of 2."}, "notes": ["The conductivity is a mean over directions, for the perfect lattice as it is at 0 K, whether or not that survives to this temperature.", "The force constants were fitted to the forces in 124 randomly displaced supercells, with Born charges found by perturbation theory with r²SCAN.", "The strongest bonds set the cubic forces' share, which says little of a loosely held atom.", "The carriers' medians are weighted by the heat that each mode carries, and that of the free path needn't be the product of the other two. These medians follow whichever modes still carry the heat, so more scattering can raise them.", "The carriers' speed along a direction is only its part that way, and the figures that name no direction are of the mean.", "Branches are counted from the lowest at each wavevector.", "The phonons' mesh has 2,197 wavevectors, and a listed mode's share of the heat is that of all its equivalent wavevectors together. The modes nearest Γ also stand for the longer waves that the mesh misses, so their shares, and those of the lowest frequencies, depend on the mesh. The four-phonon rates are sampled at random, so the lifetime and share of a mode that is scattered mostly that way can be far off.", "Tunnelling between branches is in the conductivity, and is left out of the shares of the heat and of the medians.", "Wavevectors q are in the reciprocal axes of the conventional cell.", "The remaining notes are on the crystal's structure and ground state.", "r²SCAN puts Cu's and Ag's filled d levels too high, so such a compound's gap is typically 0.8 to 1.5 eV too narrow, and can close."], "values": {"conductivity_W_per_m_K": 1.3, "conductivity_by_axis_W_per_m_K": {"a": 1.6, "b": 1.6, "c": 0.51}, "isotopically_pure_conductivity_W_per_m_K": 1.3, "conductivity_in_100_nm_grains_W_per_m_K": 1.2, "conductivity_by_axis_within_one_100_nm_grain_W_per_m_K": {"a": 1.5, "b": 1.5, "c": 0.41}, "frequency_below_which_heat_is_carried_in_100_nm_grains_cm-1": {"50%": 61, "90%": 178}, "percent_of_heat_by_the_lowest_three_branches_in_100_nm_grains": 40, "lattice_thermal_diffusivity_mm2_per_s": 0.76, "isochoric_heat_capacity_MJ_per_m3_K": 1.67, "heat_carriers": {"median_free_path_nm": 3.4, "median_speed_km_per_s": 1.4, "median_lifetime_ps": 2.4, "percent_of_heat_capacity_that_carries_half_the_heat": 8.2}, "heat_carriers_along_the_best_direction": {"median_speed_km_per_s": 1.2, "median_lifetime_ps": 2.1, "percent_of_heat_capacity_that_carries_half_the_heat": 5.7}, "heat_carriers_along_the_worst_direction": {"median_speed_km_per_s": 0.96, "median_lifetime_ps": 6.7, "percent_of_heat_capacity_that_carries_half_the_heat": 0.43}, "frequency_below_which_heat_is_carried_cm-1": {"50%": 57, "90%": 174}, "percent_of_heat_by_frequency_cm-1": {"0 to 25": 22, "25 to 50": 20, "50 to 75": 17, "75 to 100": 4, "100 to 125": 3, "125 to 150": 13, "150 to 175": 12, "175 to 200": 3, "200 to 225": 2, "over 225": 4}, "percent_of_heat_by_branch": {"1": 10, "2": 17, "3": 18, "4": 8, "5": 8, "6": 4, "7 to 18": 36}, "modes_that_carry_the_most_heat": [{"branch": 3, "at": "q = (1/13, 0, 0)", "equivalent_wavevectors": 6, "frequency_cm-1": 17, "speed_km_per_s": 2.8, "lifetime_ps": 17, "percent_of_heat": 2.3}, {"branch": 2, "at": "q = (0, 1/13, 1/13)", "equivalent_wavevectors": 6, "frequency_cm-1": 12, "speed_km_per_s": 1.6, "lifetime_ps": 59, "percent_of_heat": 2.0}, {"branch": 3, "at": "q = (0, 0, 1/13)", "equivalent_wavevectors": 2, "frequency_cm-1": 11, "speed_km_per_s": 2.3, "lifetime_ps": 61, "percent_of_heat": 1.5}, {"branch": 2, "at": "q = (1/13, 0, 0)", "equivalent_wavevectors": 6, "frequency_cm-1": 10, "speed_km_per_s": 1.6, "lifetime_ps": 35, "percent_of_heat": 1.5}, {"branch": 1, "at": "q = (0, 1/13, 1/13)", "equivalent_wavevectors": 6, "frequency_cm-1": 11, "speed_km_per_s": 1.5, "lifetime_ps": 50, "percent_of_heat": 1.5}, {"branch": 3, "at": "q = (1/13, 0, 1/13)", "equivalent_wavevectors": 6, "frequency_cm-1": 20, "speed_km_per_s": 2.7, "lifetime_ps": 14, "percent_of_heat": 1.4}, {"branch": 1, "at": "q = (1/13, 0, 0)", "equivalent_wavevectors": 6, "frequency_cm-1": 7, "speed_km_per_s": 1.3, "lifetime_ps": 32, "percent_of_heat": 0.9}, {"branch": 2, "at": "q = (1/13, 0, 1/13)", "equivalent_wavevectors": 6, "frequency_cm-1": 11, "speed_km_per_s": 1.5, "lifetime_ps": 29, "percent_of_heat": 0.9}], "heat_capacity_weighted_anharmonic_linewidth_percent_of_frequency": 3.8, "cubic_forces_at_classical_thermal_displacements_percent_of_harmonic": 23, "four_phonon_percent_of_heat_carrying_phonons_scattering": 19, "tunnelling_percent_of_conductivity": 11}, "structure": {"cell": {"a": 5.106, "c": 5.59}, "sites": [["Cs", "1a", 0, 0, 0], ["Cu", "3f", 0.5, 0, 0.5], ["O", "2d", "1/3", "2/3", 0.3047]], "relaxed_in": "r²SCAN", "starting_structure": "a measured one from the Crystallography Open Database"}, "ground_state": {"method": "r²SCAN", "program": "dft", "energy_above_hull_meV_per_atom": 0, "magnetic_order": "none"}, "notes_on_the_results": {"notes": ["The conductivity would be 28% higher without four-phonon scattering, and 9% lower in the relaxation-time approximation.", "Our own correction for the longest sound waves, which phono3py's mesh samples poorly, gives 5% of the conductivity.", "The grains' walls are taken to scatter every phonon. The conductivity in grains includes 0.15 W/(m K) of tunnelling, which was calculated again with the walls' scattering added to the modes' widths. The values by axis within one grain include tunnelling.", "Tunnelling isn't calculated again for the mean values without four-phonon scattering and with one isotope of each element, but is held at 0.15 W/(m K).", "By the fitted force constants, the lowest optical mode at Γ is 43 cm⁻¹, moving the atoms mostly perpendicular to c, with 63% of its kinetic energy on Cs and 32% on Cu; and the lowest mode of the waves that double the cell, at A, is 30 cm⁻¹, moving the atoms mostly perpendicular to c, with 85% of its kinetic energy on Cu and 15% on O. Under 40 cm⁻¹ the fit can be off by tens of cm⁻¹, and can hide a weak instability. A mode can be low because its atoms are heavy, so these shares needn't show which atom is held most loosely.", "A separate calculation of its harmonic spectrum, by frozen waves, found no imaginary mode at its own wavevectors."]}, "run_times": {"this_property": ["Drawing of randomly displaced supercells: 1 s on 4 vCPUs (AMD EPYC).", "r²SCAN single point, 118 runs: from 9 s (18 atoms, 12 k-points) to 31 s (30 atoms, 12 k-points) on 4 vCPUs (AMD EPYC), summing to 42 min.", "r²SCAN single point, 10 runs (30 atoms): from 9 s (16 k-points) to 18 s (3×3×3 k-mesh) on 16 vCPUs (AMD EPYC), summing to 2.0 min.", "r²SCAN DFPT permittivity and Born charges with their ground state (6 atoms, 135 k-points, further k-points of its own for the field's response): 39 s on 4 vCPUs (AMD EPYC).", "phono3py and FourPhonon, phonon Boltzmann transport with three-phonon scattering and randomly sampled four-phonon processes, after a fit of force constants to given forces (6 atoms, 2,197 three-phonon q-points): 2.3 min on 16 vCPUs (Intel Xeon).", "Together these used 4.0 vCPU-hours."]}}